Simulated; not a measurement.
{"formula": "MgCr4Se8", "space_group": "F-43m", "property": "orbital make-up of the electronic states", "method": {"name": "r²SCAN, with Löwdin's projections of the states", "program": "our DFT code", "known_error": "In our tests on 61 crystals, our DFT code and VASP agreed within 0.05 eV on a centre and 1 point on a share nine times in ten, but another choice of orbitals often changes a share by 10 to 60% of itself, and typically moves a centre by 0.1 eV, or by 0.3 for an early metal's d and 0.7 for a metal's p."}, "notes": ["Our DFT code projects the states on free atoms' orbitals, made orthogonal by Löwdin's method, and our own script averages over energy, so counts and shares are approximate.", "A shell's centre is the mean energy of the middle 80% of its filled states, over all its element's atoms, and its marks are the means around their 10% and 90% points. Its count includes its share of the bonds, so a formally empty shell has one too.", "Energies are from the Fermi level, and states are counted down to −17 eV. A shell may have gaps between its marks, so its centre is a mean and needn't be a level. Weight in a distant band can pull a mark far out, and the centre too.", "Densities of states are of both spins, and are converged to about 5%, except beside narrow peaks and in dips. Those at the Fermi level are averaged over about 0.1 eV, so beside a steep edge they take in its tail.", "The rest of the states lies in shells that aren't named, such as most elements' outer s, or in no orbital, as between the atoms. Most metals' empty p shells aren't projected on, so their neighbours' counts and shares take in part of that weight.", "These states are calculated without spin–orbit coupling, which would split Se 4p.", "The remaining notes are on the crystal's structure and ground state.", "Without a U, r²SCAN can turn an insulating sulfide or selenide with moments into a metal, as r²SCAN did GaV₄S₈ in our tests, though most such metals had no gap in HSE06 either.", "r²SCAN can give a metal moments that are too large, or that the real one lacks, and can choose the wrong order."], "caution": "Some of these results are doubtful; see the notes after them.", "structure": {"cell": {"a": 10.46}, "sites": [["Mg", "4a", 0, 0, 0], ["Cr", "16e", 0.3815, 0.3815, 0.3815], ["Se", "16e", 0.1378, 0.1378, 0.1378], ["Se", "16e", 0.6205, 0.6205, 0.6205]], "relaxed_in": "r²SCAN", "starting_structure": "a calculated one from the Alexandria database"}, "values": {"filled_shells": {"Cr 3d": {"electrons_per_atom": 4.7, "centre_eV": -2.08, "lower_mark_eV": -4.6, "upper_mark_eV": -0.8}, "Se 4p": {"electrons_per_atom": 4.6, "centre_eV": -2.65, "lower_mark_eV": -4.5, "upper_mark_eV": -0.8}}, "states_at_the_fermi_level_per_eV_per_atom": 0.16, "mean_states_per_eV_per_atom_in_ranges_from_the_fermi_level": {"−1.5 to 0 eV": 0.8, "−0.3 to 0 eV": 0.16, "0 to 0.3 eV": 0.46, "0 to 1.5 eV": 0.14}, "shares_at_the_fermi_level_percent": {"Se 4p": 65, "Cr 3d": 32, "the rest": 4}, "states_at_the_fermi_level_per_eV_per_atom_of_its_element": {"Cr 3d": 0.16, "Se 4p": 0.17}}, "ground_state": {"method": "r²SCAN", "program": "our DFT code", "energy_above_hull_meV_per_atom": 46, "magnetic_order": "ferromagnetic"}, "notes_on_the_results": {"notes": ["Averaged over about 0.1 eV, the curve that gives the ranges' means has 0.275 at its own Fermi level, so the figures at the Fermi level depend much on how the states are smeared and sampled.", "Within 1.5 eV of the Fermi level the density of states, per eV and atom and averaged over about 0.1 eV, is highest (1.26) at −1.25 eV. Unaveraged, it is under 0.002, as in a gap or a very light band, from about +0.40 to +1.00 eV."]}, "run_times": {"this_property": ["Our DFT code, r²SCAN single point with density of states (13 atoms, 6×6×6 k-mesh, 11×11×11 k-mesh for the density of states, spin-polarised): 63 s on 16 vCPUs (AMD EPYC)."]}}